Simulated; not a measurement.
{"formula": "SmCoSi2", "space_group": "Cmcm", "property": "surface energy and work function", "of": {"face": "(1 1 0)", "termination": "Sm, with Si at 0.57 Å beneath it as cut"}, "method": {"name": "r²SCAN on a slab", "program": "our DFT code", "known_error": "In our r²SCAN tests, work functions were 0.2 eV too low on average and up to 0.7 (37 faces of 16 crystals), and five elements' mean surface energies within 21% of measurement; compounds' are untested."}, "notes": ["The slab has no spin, so any moment that Co would take up at the face is left out.", "The surface stress is rough: in our test on one face of a metal, it went from 0.8 to 1.9 N/m with the mesh and the thickness.", "The cut breaks 23.8 Sm–Si (3.05 to 3.19 Å), 11.9 Sm–Co (3.10 Å) and 6.0 Co–Si (2.33 Å) bonds per nm², for the two new faces together.", "The slab is bare and stoichiometric. A learned potential (PET-OMat) chose its cut and starting positions, from which r²SCAN relaxed it. A reconstruction may have been missed, and no other thickness was tried.", "The remaining notes are on the crystal's structure and ground state.", "A real form can lie above another if it is made at high pressure or temperature. DFT can also misrank two forms, as r²SCAN puts rutile above anatase, and hcp Co above bcc.", "Sm is calculated as trivalent, with its 4f electrons held in the core, so their moment and levels are left out. Its PAW file is pslibrary's, regenerated with an added f projector that was set by agreement with VASP.", "r²SCAN puts the magnetic metals Cr, Fe and Co too low in energy beside many of their compounds, so one that has been made can seem unstable, most of all where that element is among its competing phases."], "values": {"surface_energy_J_per_m2": 1.61, "work_function_eV": 3.16, "tensile_surface_stress_averaged_over_directions_N_per_m": 1.6, "outer_atoms_move_out_from_slab_middle_A": {"Sm": -0.19}}, "structure": {"cell": {"a": 4.096, "b": 16.216, "c": 4.013}, "sites": [["Sm", "4c", 0, 0.1077, 0.25], ["Co", "4c", 0, 0.319, 0.25], ["Si", "4c", 0, 0.4565, 0.25], ["Si", "4c", 0, 0.75, 0.25]], "relaxed_in": "r²SCAN", "starting_structure": "a calculated one from the Materials Project", "slab": {"atoms": 24, "thickness_A": 11.9, "surface_cell": {"a": 4.01, "b": 8.36, "gamma": 90.0}}}, "ground_state": {"method": "r²SCAN", "program": "our DFT code", "energy_above_hull_meV_per_atom": 15, "magnetic_order_without_4f_moments": "none"}, "notes_on_the_results": {"notes": ["The remaining notes are on the crystal's structure and ground state.", "The crystal lies 15 meV per atom above another structure of this formula, one from our own calculations in space group Pmmn."]}, "run_times": {"this_property": ["The learned potential PET-OMat, first guess at the structure, which DFT may not use (8 atoms): 10 s on 4 vCPUs (AMD EPYC).", "The learned potential PET-OMat, screening and relaxations of candidate slabs, 4 runs (at most 112 atoms): from 20 s (1 face) to 2.8 min (13 faces) on 16 vCPUs, summing to 4.3 min.", "Our DFT code, r²SCAN relaxation in a fixed cell, 3 runs (cell with vacuum): from 19 s (16 atoms, 81 k-points, 6 steps) to 40 s (24 atoms, 45 k-points, 4 steps) on 16 vCPUs (Intel Xeon), summing to 90 s.", "Our DFT code, r²SCAN single point, 6 runs: from 19 s (8 atoms, 1,568 k-points) to 49 s (16 atoms, 196 k-points, cell with vacuum) on 16 vCPUs, summing to 3.5 min.", "Together these used 2.5 vCPU-hours.", "These runs were for 3 cuts of its faces together."]}}